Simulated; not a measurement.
{"formula": "BaLaCu2Sb2", "space_group": "P-3m1", "property": "Mössbauer parameters", "of": {"nucleus": "121Sb"}, "method": {"name": "r²SCAN+rVV10", "program": "dft", "known_error": "In our tests its isomer shifts missed 16 measured ones by 0.5 mm/s on average, and its quadrupole couplings missed 83 measured ones of various elements, three of them Sb's, by 10% in the median."}, "notes": ["The parameters are for atoms at rest. Velocities are for the γ ray of 37.13 keV. The coupling is eQVzz, for the ground level's tabulated quadrupole moment Q of −543 mb (Stone, IAEA, INDC(NDS)-0833, 2021).", "The isomer shift is against InSb, from the density at the nucleus by a straight line that is fitted to the measured shifts of 16 sites. In our tests that line put InSb itself at +0.47 mm/s, and not at zero. How well it ranks similar crystals hasn't been tested.", "Spin–orbit coupling is left out, which can move the gradients at and beside Sb. In our tests it moved some heavy elements' by next to nothing, and Bi's in Bi₂Se₃ by over half."], "values": {"sites": {"Sb": {"isomer_shift_mm_per_s": 1.89, "quadrupole_coupling_mm_per_s": 3.04, "Vzz_1e21_V_per_m2": -6.94, "asymmetry": 0, "Vzz_axis": "along c"}}}, "structure": {"cell": {"a": 4.461, "c": 9.239}, "sites": [["Ba", "1a", 0, 0, 0], ["La", "1b", 0, 0, 0.5], ["Cu", "2d", "1/3", "2/3", 0.289], ["Sb", "2d", "1/3", "2/3", 0.7368]], "relaxed_in": "r²SCAN+rVV10", "starting_structure": "a calculated one from the Alexandria database"}, "ground_state": {"method": "r²SCAN+rVV10", "program": "dft", "energy_above_hull_meV_per_atom": 51, "magnetic_order": "none"}, "notes_on_the_results": {"notes": ["By Löwdin's projections, Sb's valence shell holds 1.53 s and 4.01 p electrons, of which the p orbital along the axis of Vzz holds 1.38 electrons, and the two across it 1.32 each on average. These counts move charge from anions to cations, so they compare only between sites with like neighbours, and to about 0.03 electron. In our tests an imbalance of under 0.2 electron followed the gradient poorly. In a few test crystals an s electron was worth about −19 mm/s of shift, and a p electron +1."]}, "run_times": {"this_property": ["r²SCAN+rVV10 single point with electric field gradients, 2 runs (6 atoms): 11 s (1,372 k-points) and 36 s (2,916 k-points) on 16 vCPUs (AMD EPYC).", "r²SCAN+rVV10 single point (6 atoms, 576 k-points): 19 s on 4 vCPUs (AMD EPYC).", "Together these used 14 vCPU-minutes."]}}